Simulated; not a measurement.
{"formula": "As2Se2S", "space_group": "R3m", "property": "refractive index and optical absorption", "method": {"name": "r²SCAN+rVV10 by independent particles, moved to HSE06's gap, without excitons, local fields, phonons or spin–orbit coupling", "program": "dft", "known_error": "In our tests on 54 crystals with direct gaps over 1.2 eV, it missed the refractive index measured below the gap by 3% on average, while Abbe numbers were about a quarter too high, and absorption near the edge was often only half the measured."}, "notes": ["Local fields would lower the index and the absorption most for light polarised perpendicular to its layers. In our tests on four layered semiconductors, that index less the one within the layers was 0.2 to 0.6 too high, so a large birefringence may be half the real one, and a small one many times too small or of the wrong sign.", "The onsets share the error of HSE06's gap. In our tests on 150 semiconductors to which it gave 1 to 4 eV, HSE06 missed the measured gap by 0.3 eV on average, and was up to about 1 eV too narrow in ionic ones.", "Coordinates of k are in the reciprocal axes of the conventional cell."], "caution": "Some of these results are doubtful; see the notes after them.", "values": {"refractive_index_at_long_wavelengths": 5.08, "electronic_permittivity": 25.8, "refractive_index_at_589_nm": 6.63, "refractive_index_at_589_nm_by_polarisation": {"across c": 6.98, "along c": 5.97}, "birefringence_at_long_wavelengths": 0.595, "birefringence_at_589_nm": 1.008, "abbe_number": null, "onset_of_direct_absorption_at_1_per_μm_eV": 1.13, "onset_above_band_gap_eV": 0.07, "onset_of_direct_absorption_at_10_per_μm_eV": 1.4, "direct_absorption_at_589_nm_per_μm": 53, "efficiency_of_an_ideal_solar_cell_0.5_μm_thick_by_direct_absorption_percent": 30.4}, "measured": ["Measured on As40S20Se40 (amorphous): refractive index 2.7 (at 1550 nm)."], "structure": {"cell": {"a": 3.719, "c": 27.732}, "sites": [["As", "3a", 0, 0, 0], ["As", "3a", 0, 0, 0.2053], ["Se", "3a", 0, 0, 0.3865], ["Se", "3a", 0, 0, 0.602], ["S", "3a", 0, 0, 0.8248]], "relaxed_in": "r²SCAN+rVV10", "starting_structure": "a calculated one from the Open Quantum Materials Database"}, "ground_state": {"method": "r²SCAN+rVV10", "program": "dft", "energy_above_hull_meV_per_atom": 79, "magnetic_order": "none"}, "notes_on_the_results": {"notes": ["Every transition is moved up by 0.26 eV, which makes the least direct gap 1.11 eV, as in HSE06. The band gap in HSE06 is 1.06 eV, and without phonons nothing is absorbed between the two.", "The transition across r²SCAN+rVV10's least direct gap, at a point near k = (0, 0.1, 1.21), is allowed: its Kane energy 2|p|²/m is 1.55 eV, as a mean over polarisations (1.2 across c and 2.1 along c).", "The polarisations' onsets lie close together: their spread, from where one reaches 1 per μm to where all do, is 0.02 eV.", "Up to 8 eV, the mean ε₂, smoothed, has peaks of 49 at 2.8 eV and 2.9 at 6.9 eV.", "Light of 589 nm lies above the direct gap, so the index there is the real part of a complex one, which we haven't tested and which can change fast with the wavelength. The mean index doesn't rise from 656 nm to 486, where it is 6.10 and 6.07, so it has no Abbe number.", "Sunlight (AM1.5G) offers 45.1 mA/cm² above the band gap of 1.06 eV, of which a film 500 nm thick on a mirror, with no reflection at its front, absorbs 43.0 by direct transitions. With only the radiative loss of a perfect absorber with that gap, a film's efficiency would be 30.4%.", "Spin–orbit coupling, which is left out, narrows the band gap by 0.10 eV, and may move the onsets by as much.", "The remaining notes are on the crystal's structure and ground state.", "Another structure of this formula, one from our own calculations in space group P1, lies 77 meV per atom below the crystal.", "At its size, the gap in r²SCAN+rVV10 is typically 20 to 40% too narrow, by our tests, and can be under half the real one."]}, "run_times": {"this_property": ["HSE06 single point with band energies (5 atoms, 147 k-points, bands at 5 k-points): 31 s on 16 vCPUs (AMD EPYC).", "r²SCAN+rVV10 single point with independent-particle optics, 2 runs (5 atoms, 432 k-points): 22 s (1 k-point for the optics, 8 empty bands) and 6.2 min (22 empty bands) on 4 vCPUs (AMD EPYC).", "Together these used 35 vCPU-minutes."]}}